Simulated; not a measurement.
{"formula": "CuInSe2", "space_group": "I-42d", "property": "Raman spectrum", "method": {"name": "harmonic modes at Γ, from force constants by perturbation theory in r²SCAN", "program": "The DFT code, with our own scripts for the modes and their symmetries", "known_error": "In our tests on 8 metals, half of 23 measured Raman lines were met within 2.1%, but three were 13 to 15% off."}, "notes": ["The lines' areas aren't calculated.", "The k-points can move a metal's low modes far: in our tests a denser mesh raised one by half in one metal, and made a large imaginary one real in another.", "The remaining notes are on the crystal's structure and ground state.", "r²SCAN puts Cu's and Ag's filled d levels too high, so such a compound's gap is typically 0.6 to 1.1 eV too narrow, and can close."], "caution": "Some of these results are doubtful; see the notes after them.", "structure": {"cell": {"a": 5.803, "c": 11.672}, "sites": [["Cu", "4a", 0, 0, 0], ["In", "4b", 0, 0, 0.5], ["Se", "8d", 0.2203, 0.25, 0.125]], "relaxed_in": "r²SCAN", "starting_structure": "a measured one from the Crystallography Open Database"}, "values": {"lines_allowed_by_symmetry": 13, "strongest_line_cm-1": null, "strongest_line_percent_of_area": null, "strongest_line_efficiency_1e-9_per_cm_per_sr": null, "total_efficiency_1e-9_per_cm_per_sr": null, "lines": [{"frequency_cm-1": 58, "symmetry": "E", "kinetic_energy_and_motion": "Cu 43%, Se 33%, In 25%"}, {"frequency_cm-1": 135, "symmetry": "E", "kinetic_energy_and_motion": "Cu 77%, In 18%; stretches Cu–Se"}, {"frequency_cm-1": 150, "symmetry": "B1", "kinetic_energy_and_motion": "Cu 65%, In 30%; stretches Cu–Se"}, {"frequency_cm-1": 170, "symmetry": "A1", "kinetic_energy_and_motion": "Se 100%"}, {"frequency_cm-1": 175, "symmetry": "B2", "kinetic_energy_and_motion": "Se 51%, Cu 38%; stretches Cu–Se"}, {"frequency_cm-1": 176, "symmetry": "E", "kinetic_energy_and_motion": "Se 59%, Cu 33%; stretches Cu–Se"}, {"frequency_cm-1": 201, "symmetry": "E", "kinetic_energy_and_motion": "Se 60%, In 37%"}, {"frequency_cm-1": 204, "symmetry": "E", "kinetic_energy_and_motion": "Se 66%, In 34%"}, {"frequency_cm-1": 207, "symmetry": "B2", "kinetic_energy_and_motion": "Se 74%, In 21%"}, {"frequency_cm-1": 211, "symmetry": "B1", "kinetic_energy_and_motion": "Se 68%, In 30%"}], "other_lines_cm-1": [66, 72, 79], "optical_modes_by_where_symmetry_allows_them": {"Raman": "A1 + 3B1", "Raman and infrared": "3B2 + 6E", "neither Raman nor infrared": "2A2"}}, "measured": ["The measured highest infrared-active phonon that isn't an LO mode is 212 cm⁻¹, by far-infrared reflectivity, on a crystalline sample (Nikolic et al., Fizika, 1978).", "A measured frequency includes anharmonicity, which a harmonic one leaves out, and a mode that the measurement doesn't see can lie higher."], "ground_state": {"method": "r²SCAN", "program": "dft", "energy_above_hull_meV_per_atom": 0, "magnetic_order": "none"}, "notes_on_the_results": {"notes": ["Of the 13 lines, 10 are described in full.", "In r²SCAN the crystal has no gap, so any laser would be in resonance.", "A separate calculation of its harmonic spectrum, by frozen waves, found no imaginary mode at its own wavevectors."]}, "run_times": {"this_property": ["r²SCAN DFPT Γ-point phonons with their ground state (8 atoms, 432 k-points): 18 min on 16 vCPUs (AMD EPYC)."]}}